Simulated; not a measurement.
{"formula": "SrCaAuBi", "space_group": "F-43m", "property": "Pockels effect", "method": {"name": "r²SCAN perturbation theory for χ⁽²⁾, the Raman tensors and the Born charges, and r²SCAN+rVV10 finite displacements for the vibrations at Γ, in a clamped cell at 0 K and at low optical frequency", "program": "The DFT code, with our own scripts for combining those by Veithen, Gonze and Ghosez's formula", "known_error": "The error of these figures isn't known, since our tests against measurement counted no such run."}, "notes": ["A direction in square brackets is a lattice vector's.", "If spin–orbit coupling, which this response leaves out, makes the real gap narrower than r²SCAN's is without it, the electrons' response is probably larger, and if it closes or inverts the gap these values don't hold.", "The remaining notes are on the crystal's structure and ground state.", "The ground state's two gaps alone don't show whether spin–orbit coupling has inverted the bands.", "Without spin–orbit coupling, the gap in r²SCAN+rVV10 of a compound of Pb, Bi or Po can be far wider than the real one, as it is in PbTe and Bi₂Te₃.", "With spin–orbit coupling a gap in r²SCAN+rVV10 is usually too narrow, unless the bands are inverted, so it needn't be nearer the real one than the gap without."], "caution": "Some of these results are doubtful; see the notes after them.", "values": {"largest_r_pm_per_V": null, "largest_n3r_pm_per_V": null, "largest_n3r_over_the_permittivity_along_the_field_pm_per_V": null}, "structure": {"cell": {"a": 7.726}, "sites": [["Sr", "4a", 0, 0, 0], ["Ca", "4b", 0.5, 0.5, 0.5], ["Au", "4c", 0.25, 0.25, 0.25], ["Bi", "4d", 0.75, 0.75, 0.75]], "relaxed_in": "r²SCAN+rVV10", "starting_structure": "a calculated one from the Alexandria database"}, "ground_state": {"method": "r²SCAN+rVV10", "program": "dft", "energy_above_hull_meV_per_atom": 54, "magnetic_order": "none"}, "notes_on_the_results": {"notes": ["This run failed a check, so its figures are only in these notes, as calculated, and aren't given as values. In r²SCAN+rVV10 the least direct gap is only 0.54 eV, under our limit of 0.7 eV, below which a response of third order depends strongly on the gap, and may not be converged.", "The electrons' response keeps r²SCAN's own gap, which is about 0.6 eV on its k-mesh, though a mesh can miss the band edges. The cell is clamped, as above its acoustic resonances, so the part that a piezoelectric strain adds is left out.", "r in pm/V, with its electrons' and its ions' parts in brackets, and x, y and z along a, b and c: r₄₁ = +0.73 (+0.33, +0.41), and symmetry gives the rest.", "The largest coefficient for any polarisation of the light and direction of the field is 0.85 pm/V, for light polarised along [111] and a field along [111]. The clamped permittivity along that field is 40.1.", "Of that coefficient, taken as positive, the electrons give +0.38 pm/V and the ions +0.47. The ions' largest parts come from the vibrations at 114 cm⁻¹ (+0.60 pm/V, with its kinetic energy 55% on Sr, 33% on Bi and 12% on Ca) and 150 cm⁻¹ (−0.19 pm/V, with 76% on Ca and 23% on Sr).", "The electrons' refractive index n at low frequency is 5.259. A field E changes the refractive index n by −n³rE/2.", "The product n³r reaches 123 pm/V, for about the same light and field as r.", "The ratio of n³r to the clamped permittivity along the field reaches 3.06 pm/V, for about the same light and field as r."]}, "run_times": {"this_property": ["r²SCAN DFPT Raman tensors and χ⁽²⁾ with their ground state (4 atoms, 5×5×5 k-mesh, 8×8×8 k-mesh for the density and further k-points of its own for the field's response): 9.6 min on 16 vCPUs (AMD EPYC).", "r²SCAN+rVV10 finite-difference Γ-point phonons with their ground state (4 atoms, 7×7×7 k-mesh): 16 s on 16 vCPUs (AMD EPYC).", "r²SCAN DFPT permittivity and Born charges with their ground state (4 atoms, 7×7×7 k-mesh, 11×11×11 k-mesh for the density and further k-points of its own for the field's response): 2.1 min on 4 vCPUs (AMD EPYC).", "Together these used 2.8 vCPU-hours."]}}